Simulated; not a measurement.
{"material": "amorphous Si₃₅Al₃₄Na₃₁ oxide", "family": "silicate glasses and oxynitrides", "design": {"base": "Si", "second": "Na", "second_percent": 31, "third": "Al", "third_percent": 34, "fourth": null, "fourth_percent": 0, "nitrogen": 0}, "nominal_atomic_percent": {"Al": 14.38, "Na": 13.11, "O": 57.72, "Si": 14.8}, "method": "One cell of this glass, which learned potentials quenched from the melt and DFT then relaxed. One cell's values scatter about the glass's. Springs kept the hot anions from pairing. So fast a quench leaves more disorder than a real glass has, and the composition may really crystallise or unmix. VASP then calculated the cells in r²SCAN+rVV10 at one k-point, without spin. A cell counts as relaxed if no force is over 0.15 eV/Å. A learned potential proposes how the ions follow a strain or a field, and directions in which it slides are pinned. That can leave one cell's modulus a fifth too high. The moduli are Voigt's averages, an upper bound. Neighbours are counted within 1.32 times the cation's usual distance to its three nearest anions, and their means are over the cations. The mean bond length averages each kind of bond's median. The formation energy is from the elements' crystals and molecules, whose runs had their own cutoff and k-meshes, with no correction. The electrons' responses are plain r²SCAN's. The spectrum is of independent electrons on a finer mesh, with the empty bands raised by HSE06's shift. Tauc's line is fitted where α is 30,000 to 200,000 per cm, and no gap is given where it ends well below the cells' lowest transitions. The index is at 633 nm, from ε∞ in a finite field, with that spectrum's dispersion.", "check_against_measurements": {"summary": "Against measurements on dense films and bulk glasses of oxides and oxynitrides, this method's mean error, and its root-mean-square error in a change, were: density 1% low and 5% (45 cases); Young's modulus 18% low and 21% (29 cases); index 1% high and 3% (34 cases); dielectric constant κ 3% low and 37% (76 cases); Tauc gap 13% low and 23% (31 cases, and 1 with no value). Over amorphous materials of all sorts, they were 1% high and 2% for 50 bond lengths, and 1% high and 13% for 53 coordination numbers. No formation energy or thermal conductivity was compared.", "properties": {"density": {"bar": "met", "least_change_taken_as_resolved": "12%"}, "Young's modulus": {"bar": "missed, with an error in a change of 21% (23% among films), against a bar of 11% and 64% for predicting no change", "least_change_taken_as_resolved": "26%"}, "refractive index": {"bar": "missed, with an error in a change of 4.1% among films, against a bar of 3.5% and 19% for predicting no change", "least_change_taken_as_resolved": "7%"}, "dielectric constant κ": {"bar": "missed, with an error in a change of 37% (45% among films), against a bar of 15% and 90% for predicting no change", "least_change_taken_as_resolved": "45%"}, "Tauc gap": {"bar": "missed, with an error in a change of 23%, against a bar of 9% and 39% for predicting no change", "least_change_taken_as_resolved": "26%"}, "mean bond length": {"bar": "missed, with an error in a change of 2.7% among films, against a bar of 2% and 22% for predicting no change", "least_change_taken_as_resolved": "4%"}, "mean coordination number": {"bar": "missed, with an error in a change of 13% (15% among films), against a bar of 10% and 69% for predicting no change", "least_change_taken_as_resolved": "17%"}}}, "atoms_in_the_cell": {"Al": 15, "Na": 13, "O": 59, "Si": 15}, "density_g_per_cm3": 2.433, "youngs_modulus_gpa": 59.537, "mean_coordination": 4.349, "mean_bond_length_angstrom": 1.962, "formation_energy_ev_per_atom": -2.919, "static_dielectric_constant": 6.011, "refractive_index": 1.508, "tauc_gap_ev": 5.639, "bulk_modulus_gpa": 35.703, "shear_modulus_gpa": 24.359, "electronic_dielectric_constant": 2.245, "hse06_gap_between_levels_at_gamma_ev": 4.961, "failures": [], "structure_from_the_learned_potential": {"cubic_cell_side_angstrom": 11.269, "positions_angstrom": {"Al": [[9.566, 0.169, 3.528], [2.732, 2.992, 2.096], [7.681, 4.543, 4.746], [7.816, 6.413, 2.465], [4.05, 0.398, 7.981], [10.103, 6.489, 0.407], [2.241, 9.153, 6.143], [9.653, 6.8, 8.755], [0.561, 6.606, 3.242], [5.125, 8.397, 5.827], [0.93, 4.968, 0.426], [3.042, 0.069, 2.533], [4.149, 8.755, 8.707], [7.885, 2.709, 1.018], [7.235, 1.452, 7.878]], "Na": [[8.134, 9.655, 6.361], [6.313, 5.32, 10.971], [3.67, 4.947, 4.698], [6.126, 11.012, 10.222], [2.505, 0.115, 10.737], [6.501, 9.559, 3.052], [3.229, 3.381, 10.097], [10.025, 2.303, 6.267], [7.253, 8.388, 11.061], [0.673, 9.733, 2.293], [10.336, 3.705, 3.169], [1.066, 7.443, 8.831], [5.783, 0.942, 1.955]], "O": [[4.357, 7.161, 4.843], [9.969, 11.026, 1.862], [5.992, 4.453, 4.265], [2.677, 9.135, 4.439], [1.58, 0.212, 3.492], [6.217, 5.758, 2.011], [3.888, 0.205, 6.234], [8.018, 5.173, 6.345], [10.062, 2.804, 9.306], [4.454, 11.26, 3.515], [10.379, 0.599, 10.706], [10.408, 7.359, 10.208], [7.958, 0.826, 6.362], [2.481, 1.29, 8.303], [9.772, 7.711, 5.53], [1.167, 1.599, 5.918], [7.871, 0.628, 3.62], [0.197, 5.853, 4.804], [3.887, 10.393, 9.208], [8.109, 7.951, 3.36], [10.752, 6.345, 7.501], [8.492, 0.714, 8.896], [4.463, 8.374, 2.643], [9.54, 9.955, 4.41], [5.8, 9.934, 5.232], [1.451, 10.435, 6.999], [8.598, 5.201, 3.424], [2.902, 10.003, 1.35], [8.041, 3.769, 10.909], [3.861, 7.77, 0.205], [11.091, 0.868, 8.074], [6.531, 5.814, 8.437], [10.634, 1.439, 4.134], [3.827, 8.802, 6.954], [3.189, 7.381, 9.095], [10.804, 8.029, 3.112], [2.281, 6.838, 3.142], [8.287, 7.826, 8.514], [1.76, 6.162, 10.79], [1.655, 2.822, 3.555], [0.034, 5.895, 1.681], [7.323, 3.199, 8.004], [5.829, 8.325, 9.113], [4.225, 5.265, 10.484], [8.906, 5.106, 8.89], [4.073, 4.056, 2.552], [8.221, 2.887, 4.882], [10.517, 4.809, 10.918], [5.848, 1.44, 5.051], [7.848, 0.956, 0.516], [5.646, 0.996, 8.358], [8.48, 6.732, 0.87], [1.778, 3.561, 0.757], [3.309, 1.444, 1.496], [5.583, 9.792, 0.794], [1.137, 7.824, 6.326], [6.521, 7.778, 6.61], [9.599, 2.382, 1.42], [6.489, 3.13, 1.929]], "Si": [[7.462, 1.476, 4.945], [1.301, 0.719, 7.31], [6.762, 7.431, 8.142], [11.124, 6.898, 6.023], [5.662, 4.366, 2.671], [3.383, 7.85, 3.742], [9.378, 4.027, 10.072], [9.482, 0.857, 0.797], [9.985, 1.17, 9.227], [9.525, 8.382, 4.056], [3.323, 6.552, 10.496], [7.593, 4.741, 7.804], [1.001, 1.507, 4.261], [4.946, 0.059, 5.046], [4.225, 9.012, 1.158]]}}, "structure_relaxed_by_dft": {"cubic_cell_side_angstrom": 11.218, "positions_angstrom": {"Al": [[9.509, 0.156, 3.523], [2.713, 2.961, 2.076], [7.655, 4.551, 4.725], [7.759, 6.409, 2.449], [3.988, 0.401, 7.946], [10.069, 6.475, 0.429], [2.243, 9.103, 6.108], [9.644, 6.774, 8.742], [0.571, 6.551, 3.239], [5.137, 8.383, 5.796], [0.931, 4.931, 0.408], [3.011, 0.039, 2.52], [4.142, 8.717, 8.673], [7.829, 2.675, 1.02], [7.166, 1.466, 7.845]], "Na": [[8.152, 9.671, 6.373], [6.336, 5.389, 10.922], [3.656, 4.92, 4.708], [6.071, 10.916, 10.115], [2.473, 0.129, 10.714], [6.485, 9.583, 3.04], [3.197, 3.31, 10.053], [9.947, 2.301, 6.25], [7.364, 8.479, 11.006], [0.649, 9.666, 2.25], [10.255, 3.672, 3.164], [1.111, 7.367, 8.793], [5.701, 0.909, 1.837]], "O": [[4.371, 7.124, 4.838], [9.906, 10.934, 1.859], [5.962, 4.453, 4.261], [2.681, 9.089, 4.406], [1.547, 0.19, 3.473], [6.174, 5.731, 1.997], [3.835, 0.24, 6.195], [8.004, 5.174, 6.321], [9.991, 2.778, 9.27], [4.433, 0.001, 3.484], [10.32, 0.555, 10.649], [10.412, 7.341, 10.185], [7.903, 0.851, 6.334], [2.427, 1.284, 8.279], [9.726, 7.651, 5.529], [1.146, 1.594, 5.89], [7.815, 0.614, 3.6], [0.201, 5.788, 4.792], [3.828, 10.345, 9.174], [8.054, 7.937, 3.359], [10.733, 6.288, 7.494], [8.403, 0.696, 8.862], [4.475, 8.313, 2.621], [9.513, 9.909, 4.429], [5.783, 9.934, 5.218], [1.424, 10.37, 6.959], [8.568, 5.208, 3.4], [2.876, 9.918, 1.344], [7.98, 3.753, 10.877], [3.871, 7.712, 0.178], [10.991, 0.848, 8.012], [6.502, 5.839, 8.4], [10.561, 1.442, 4.112], [3.832, 8.786, 6.919], [3.245, 7.288, 9.012], [10.754, 7.97, 3.114], [2.29, 6.777, 3.137], [8.295, 7.82, 8.509], [1.782, 6.101, 10.711], [1.636, 2.806, 3.528], [0.059, 5.864, 1.672], [7.273, 3.208, 7.977], [5.842, 8.368, 9.08], [4.253, 5.182, 10.438], [8.858, 5.101, 8.873], [4.037, 4.025, 2.552], [8.189, 2.896, 4.832], [10.465, 4.79, 10.878], [5.796, 1.486, 5.024], [7.79, 0.924, 0.507], [5.576, 1.011, 8.319], [8.437, 6.731, 0.859], [1.764, 3.512, 0.729], [3.277, 1.408, 1.469], [5.564, 9.765, 0.782], [1.155, 7.763, 6.292], [6.549, 7.805, 6.58], [9.552, 2.349, 1.408], [6.446, 3.087, 1.946]], "Si": [[7.411, 1.494, 4.908], [1.261, 0.705, 7.274], [6.769, 7.453, 8.115], [11.084, 6.838, 6.009], [5.625, 4.34, 2.666], [3.395, 7.795, 3.724], [9.319, 4.007, 10.042], [9.425, 0.819, 0.793], [9.904, 1.144, 9.18], [9.477, 8.336, 4.06], [3.353, 6.475, 10.428], [7.559, 4.749, 7.777], [0.976, 1.497, 4.238], [4.91, 0.095, 5.02], [4.22, 8.952, 1.139]]}}, "run_times": ["melt and quench on the learned potential PET-MAD-S 1.6 (with VASP's single points, to correct its pressure), 6 runs (101 to 102 atoms): 3,560 to 7,169 s each on 4 vCPUs (AMD EPYC, Intel Xeon).", "r²SCAN+rVV10 relaxation in VASP, 6 runs (101 to 102 atoms): 590 to 1,062 s each on 16 vCPUs (AMD EPYC).", "r²SCAN response to a field in VASP, 4 runs (101 to 102 atoms): 530 to 1,421 s each on 16 vCPUs (AMD EPYC, Intel Xeon).", "r²SCAN+rVV10 force constants in VASP, 4 runs (101 to 102 atoms): 790 to 1,203 s each on 16 vCPUs (AMD EPYC, Intel Xeon).", "r²SCAN+rVV10 elastic constants in VASP, 6 runs (101 to 102 atoms): 1,689 to 2,441 s each on 16 vCPUs (AMD EPYC).", "HSE06 levels in VASP, 4 runs (101 to 102 atoms): 140 to 214 s each on 16 vCPUs (AMD EPYC, Intel Xeon).", "r²SCAN optical spectrum in VASP, 4 runs (101 to 102 atoms): 404 to 661 s each on 16 vCPUs (AMD EPYC, Intel Xeon)."]}